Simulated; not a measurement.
{"formula": "LaN", "space_group": "Fm-3m", "property": "the elastic constants, and the bulk, shear and Young's moduli, in a hybrid", "method": {"name": "small strains in a hybrid, starting from the crystal as relaxed in r²SCAN0", "program": "dft", "run_in": "r²SCAN0", "as_run": ["The DFT code strained the relaxed crystal in r²SCAN0. Its stresses aren't corrected for its coarse k-mesh, since r²SCAN's gap is so narrow that a strain may close it."], "in_general": "The crystal is strained slightly along each independent direction, in the hybrid that relaxed it and its own magnetic order. Each cell's atoms are relaxed on a coarse k-mesh, and r²SCAN's change of stress on a fine one corrects for that, except in a magnetic or correlated insulator, or where a strain nearly closes r²SCAN's gap. The moduli are Hill's means at 0 K. The DFT code relaxes the crystal and each strained cell's atoms, and gives the stresses. Our own scripts combine them and fit the constants."}, "caution": "Some of these results are doubtful; see the notes after them.", "values": {"bulk_modulus_in_GPa": 139, "shear_modulus_in_GPa": 79, "Young's_modulus_in_GPa": 198}, "structure": {"cell": {"a": 5.293}, "sites": [["La", "4a", 0, 0, 0], ["N", "4b", 0.5, 0.5, 0.5]], "relaxed_in": "r²SCAN0", "starting_structure": "a measured one from the Crystallography Open Database"}, "notes_on_the_results": {"notes": ["The DFT code strained the relaxed crystal in r²SCAN0. Its stresses aren't corrected for its coarse k-mesh, since r²SCAN's gap is so narrow that a strain may close it.", "Elastic constants in GPa (atoms relaxed under strains of about 1%): C₁₁ = 235, C₁₂ = 90.6, C₄₄ = 83.0.", "A polycrystal, by Hill's mean: bulk modulus 139 GPa, shear modulus 78.6 GPa, Young's modulus 198 GPa, Poisson's ratio 0.26."]}, "run_times": {"this_calculation": ["r²SCAN0 relaxation in a fixed cell for the elastic constants, 3 runs (2 atoms, 6×6×6 k-mesh, 1 step): 12 to 30 s each on 16 vCPUs, summing to 63 s."]}}